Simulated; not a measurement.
{"formula": "KIO4", "space_group": "I4_1/a", "property": "doping limits", "method": {"name": "r²SCAN supercells of the charged native defects, at one k-point, corrected for their size, and set against HSE06's band edges", "program": "VASP 6.6.1, with our DFT code for the band edges and the permittivity, and pydefect 0.10.1 for the correction", "known_error": "Where two crystals' limits differed by 0.75 eV or more, the one with the lower value had reached the higher measured carrier density in 26 of 26 p-type pairs, mostly against three oxides, and 36 of 47 n-type ones, and in wide gaps the limits can be too hopeful by 0.7 eV or more."}, "notes": ["The limits are from vacancies of K, I and O; the vacancy of a whole IO₄ ion; interstitial K, I and O; the antisites O on K, O on I, K on O, I on O and I on K. Net charges are in brackets, with any spin. With its electrons paired, each is taken at its usual charges, or, if it has none, at growing charges of both signs, up to one that is too great for it, and beyond 4 only as far as its ions' full charges lead. Unpaired electrons are tried where one of those states has a level for them. A listed state needn't be the defect's stable one anywhere in the gap, and at a high charge may include carriers that the host traps beside it. No molecular ion was calculated as an interstitial. The supercell has 60 atoms, and its images lie 11.0 Å apart. There, at one mean-value k-point, away from Γ, VASP relaxed 62 defect structures with PBEsol, and then, with r²SCAN, each defect's best at each charge that it held. A relaxation stops, often at its first step in the second functional, once it is predicted to gain under 4 meV more in the first or 8 meV in the second, and that gain is counted. One that runs out of steps may have up to 50 meV left. The size correction (after Kumagai and Oba) uses a static permittivity of 5.4 to 5.9 by axis.", "A limit is the Fermi level at which the first of these native defects costs nothing, and says nothing of whether a dopant dissolves or is shallow. The growth may be as rich in I as the element is at 0 K, and isn't limited by the hot gas.", "The remaining notes are on the crystal's structure and ground state.", "The gap in r²SCAN is typically 20 to 30% too narrow, by our tests."], "caution": "Some of these results are doubtful; see the notes after them.", "values": {"host_band_gap_eV": 4.44, "p_type_limit_above_valence_band_eV": 2.36, "n_type_limit_below_conduction_band_eV": null, "growth_for_these_limits": "the one that needs the least gas", "are_only_lower_bounds": true}, "structure": {"origin_choice": 2, "cell": {"a": 5.746, "c": 12.481}, "sites": [["K", "4a", 0, 0.25, 0.125], ["I", "4b", 0, 0.25, 0.625], ["O", "16f", 0.1334, 0.0314, 0.7046]], "relaxed_in": "r²SCAN", "starting_structure": "a calculated one from the Materials Project"}, "ground_state": {"method": "r²SCAN", "program": "our DFT code", "energy_above_hull_meV_per_atom": 78, "magnetic_order": "none"}, "notes_on_the_results": {"notes": ["Aligned by the mean electrostatic potential, HSE06's valence-band top lies 0.85 eV below r²SCAN's, and its conduction-band bottom 0.45 eV above r²SCAN's, whose gap is 3.14 eV with the supercell's settings. These values leave out spin–orbit coupling, which hardly changes the ground state's gap. The chemical potentials are bounded by the crystal's competing phases, calculated in our DFT code with r²SCAN at 0 K, and by O₂ at 1000 K and 1 bar, with free energies from CODATA and the NIST-JANAF tables. Any lower form of its own formula is ignored. These energies put the crystal 73 meV per atom above its competing phases of other formulas, so it is taken as level with them, which narrows the chemical potentials' range or fixes them. No growth is in equilibrium with so unstable a crystal. Its own atoms' chemical potentials are on average 0.07 eV higher than those that are used, and one element's may be many times that, which could shift a limit either way.", "p-type limit: 2.36 eV, counted from the valence-band top into the gap. With the Fermi level there, the IO₄ vacancy (+) costs nothing. This is with chemical potentials, counted from the elements at 0 K, of −4.09 eV for K, −0.88 eV for I and 0.00 eV for O, in equilibrium with solid KIO₃ from the Materials Project and solid KI₃O₈ (structure by analogy). By these energies the crystal can't form from O₂ at 1000 K and 1 bar (−1.10 eV for O), so the growth that needs the least of that gas is taken, whether or not it is the best. For p-type doping it is usually the worst. The limit depends on how stable solid KI₃O₈ really is, for which only a predicted structure was used.", "In that growth, with the Fermi level at the valence-band top, the formation energies, in the order in which the donors would pin it, are −2.36 eV for the IO₄ vacancy (+), −1.23 eV for the O vacancy (+, spin 1/2), −1.15 eV for K on O (2+, spin 1/2), −0.51 eV for K on O (+), −0.79 eV for I on O (2+, spin 1/2), −0.36 eV for interstitial K (+), 0.42 eV for I on O (+), 1.71 eV for O on K (+) and 6.37 eV for O on I (+, spin 1). For interstitial I (7+), O on K (3+), O on I (3+), I on O (3+), I on O (5+), I on O (7+) and I on K (6+) there is only a rough estimate from PBEsol, by which each would pin the Fermi level later. Around the IO₄ vacancy (+), its 8 nearest K (at first 4.06 to 4.24 Å away) move about 0.05 Å outwards, and its 4 nearest I (at first 4.24 Å away) move by under 0.05 Å on average, counted from where the ion's middle was.", "n-type limit: not settled, since a calculation gave no energy for the I vacancy (7−) and the whole cell rearranged around O on I (3−), which might pin first. The structures that did settle put it at −0.09 eV or more, counted from the conduction-band bottom into the gap. Only with the Fermi level at that value would interstitial O (2−) cost nothing. This is with chemical potentials, counted from the elements at 0 K, of −3.27 eV for K, −1.71 eV for I and 0.00 eV for O, in equilibrium with solid KIO₃ from the Materials Project and solid K₄I₂O₉ from the Materials Project. By these energies the crystal can't form from O₂ at 1000 K and 1 bar (−1.10 eV for O), so the growth that needs the least of that gas is taken, whether or not it is the best. For p-type doping it is usually the worst.", "In that growth, with the Fermi level at the conduction-band bottom, the formation energies, in the order in which the acceptors would pin it, are 0.18 eV for interstitial O (2−), 0.45 eV for O on K (−, spin 1), 0.48 eV for the K vacancy (−), 1.20 eV for O on K (2−, spin 1/2), 2.31 eV for O on K (3−), 0.79 eV for interstitial O (−, spin 1/2), 2.41 eV for O on I (2−, spin 1/2), 2.73 eV for I on O (−) and 3.13 eV for O on I (−, spin 1). Where a defect costs more at a greater charge, by these energies it never takes that charge with the Fermi level in the gap. For O on I (7−) there is only a rough estimate from PBEsol, by which it would pin the Fermi level later. Interstitial O (2−) has 1 I at 1.81 Å, and one O atom has moved 1.1 Å away from it.", "HSE06 often falls short in a gap this wide. DD-RSH-CAM, a hybrid whose exact exchange follows the crystal's screening in r²SCAN, puts the band edges 7.5 eV apart, by our DFT code and without spin–orbit coupling. In oxides that is often 0.5 eV or more too wide. With its edges in place of HSE06's, the same defects would give a p-type limit of 4.34 eV. That can't be trusted across so large a difference, but the limits from HSE06 are probably too hopeful.", "The O vacancy (2+), O on K (2+), O on I (2+) and K on O (3+) are left out, since each doesn't hold that charge here, and takes electrons from the valence band or from distant atoms. K on O (−), I on O (3−) and I on O (2−) are left out, since each doesn't hold that charge here, and gives electrons to the conduction band or to distant atoms. O on I (5−) is left out, since it gave no energy, so a limit may in truth lie deeper in the gap. Whether a defect holds a charge was tested only in PBEsol or r²SCAN, so a state that is left out might be held with the Fermi level between r²SCAN's band edge and HSE06's. One of the runs for each of O on K (3−), O on I (−, spin 1) and O on I (7−) gave no usable energy, so a cheaper form may have been missed."]}, "run_times": {"this_property": ["Our DFT code, r²SCAN single point (12 atoms, 4×4×4 k-mesh): 11 s on 4 vCPUs (Intel Xeon).", "Our DFT code, HSE06 single point with band energies (12 atoms, 32 k-points, bands at 1 k-point): 17 s on 16 vCPUs (AMD EPYC).", "Our DFT code, r²SCAN single point with band energies (12 atoms, 5×5×5 k-mesh, bands at 4 k-points): 13 s on 4 vCPUs (Intel Xeon).", "Our DFT code, r²SCAN DFPT Γ-point phonons, permittivity and Born charges with their ground state (12 atoms, 4×4×4 k-mesh, further k-points of its own for the field's response): 17 s on 16 vCPUs (AMD EPYC).", "pydefect, finite-size charge corrections, 79 runs: 2 to 3 s each on 4 vCPUs, summing to 2.8 min.", "Our DFT code, r²SCAN DFPT permittivity and Born charges with their ground state (12 atoms, 4×4×4 k-mesh, further k-points of its own for the field's response): 9 s on 16 vCPUs (AMD EPYC).", "Our DFT code, RPA@r²SCAN dielectric matrix at one q-point with its ground state (12 atoms, 4 k-points, 860 empty bands, 150 eV screening cutoff): 25 s on 16 vCPUs (Intel Xeon).", "Our DFT code, DD-RSH-CAM single point (12 atoms, 32 k-points): 18 s on 16 vCPUs (AMD EPYC).", "Our DFT code, DD-RSH-CAM's screened stand-in single point with band energies (12 atoms, 32 k-points, bands at 1 k-point): 42 s on 16 vCPUs (Intel Xeon).", "Its runs, timed or not, include those on the perfect crystal, and any on an element, but not those behind its hull of competing phases."]}}